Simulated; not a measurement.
{"formula": "CH4N6", "space_group": "P2_1/c", "property": "refractive index and optical absorption", "method": {"name": "r²SCAN+rVV10 by independent particles, moved to HSE06's gap, without excitons, local fields, phonons or spin–orbit coupling", "program": "dft", "known_error": "In our tests on three crystals of molecules or rare-gas atoms the refractive index was 6 to 9% too high, partly because their relaxed cells are denser than the measured ones."}, "notes": ["Local fields, which are strong in a molecule or a molecular ion, would lower the index most along its bonds, and can halve the birefringence.", "The onsets rest on HSE06's gap, which is too narrow in such crystals, and leave out excitons, which lower a real edge and so take back much of that error, or reverse it. In our two tests, that gap lay 0.3 and 0.4 eV above the measured edge of absorption.", "Coordinates of k are in the reciprocal axes of the conventional cell.", "The remaining notes are on the crystal's structure and ground state.", "In a crystal of molecules, the gap in r²SCAN+rVV10 was typically 35 to 45% narrower than by G₀W₀ in our tests."], "structure": {"cell": {"a": 6.437, "b": 6.007, "c": 10.6, "beta": 106.33}, "sites": [["C", "4e", 0.2042, 0.1457, 0.4344], ["H", "4e", 0.077, 0.5661, 0.7828], ["H", "4e", 0.2, 0.6933, 0.933], ["H", "4e", 0.2852, 0.0446, 0.7318], ["H", "4e", 0.5185, 0.02, 0.6971], ["N", "4e", 0.1617, 0.1534, 0.8793], ["N", "4e", 0.1786, 0.5531, 0.8757], ["N", "4e", 0.2248, 0.0049, 0.9795], ["N", "4e", 0.2915, 0.1767, 0.5646], ["N", "4e", 0.3029, 0.1009, 0.0902], ["N", "4e", 0.3547, 0.0115, 0.658]], "relaxed_in": "r²SCAN+rVV10", "starting_structure": "a measured one from the Crystallography Open Database"}, "values": {"refractive_index_at_long_wavelengths": 1.7, "electronic_permittivity": 2.89, "refractive_index_at_589_nm": 1.73, "refractive_index_at_589_nm_by_polarisation": {"at 7° from a": 1.5, "along b": 1.82, "nearly perpendicular to the ab plane": 1.84}, "birefringence_at_long_wavelengths": 0.315, "birefringence_at_589_nm": 0.339, "abbe_number": 39, "onset_of_direct_absorption_at_1_per_μm_eV": 5.46, "onset_above_band_gap_eV": 0.07, "onset_of_direct_absorption_at_10_per_μm_eV": 5.48, "direct_absorption_at_589_nm_per_μm": 0, "efficiency_of_an_ideal_solar_cell_0.5_μm_thick_by_direct_absorption_percent": 0.0}, "ground_state": {"method": "r²SCAN+rVV10", "program": "dft", "energy_above_hull_meV_per_atom": 275, "magnetic_order": "none"}, "notes_on_the_results": {"notes": ["Every transition is moved up by 1.12 eV, which makes the least direct gap 5.46 eV, as in HSE06. The band gap in HSE06 is 5.39 eV, and without phonons nothing is absorbed between the two.", "The transition across r²SCAN+rVV10's least direct gap, at the zone-boundary point k = (0.5, 0, 0), is forbidden or nearly so: its Kane energy 2|p|²/m is under 0.01 eV. The first transition at that point whose mean Kane energy is 1 eV or more lies 0.46 eV higher. But absorption is strong just above that gap, so the transition across the least direct gap doesn't describe the edge.", "The polarisations' onsets lie close together: their spread, from where one reaches 1 per μm to where all do, is 0.02 eV.", "Up to 12 eV, the mean ε₂, smoothed by 0.1 eV, has peaks of 2.3 at 5.8 eV, 5.8 at 7.4 eV and 3.5 at 9.1 eV.", "The remaining notes are on the crystal's structure and ground state.", "Its volume ends 7% smaller than in the measured structure from which it began. The calculation leaves out thermal and zero-point expansion."]}, "run_times": {"this_property": ["HSE06 single point with band energies (44 atoms, 12 k-points, bands at 7 k-points): 18 s on 16 vCPUs (AMD EPYC).", "r²SCAN+rVV10 single point with independent-particle optics (44 atoms, 48 k-points, 176 bands, k·p interpolation between the k-points): 25 s on 16 vCPUs (AMD EPYC).", "r²SCAN+rVV10 single point with independent-particle optics (44 atoms, 48 k-points, 1 k-point for the optics, 65 empty bands): 26 s on 16 vCPUs (Intel Xeon).", "Together these used 18 vCPU-minutes."]}}